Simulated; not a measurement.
{"formula": "AgScS2", "space_group": "C2/m", "property": "effective masses", "method": {"name": "r²SCAN without spin–orbit coupling or phonons, as the bare bands' conductivity masses, averaged over each edge's carriers at 300 K", "program": "The DFT code and BoltzTraP2 26.3.1", "known_error": "In our tests against HSE06 with spin–orbit coupling, r²SCAN's mean masses were 8% off for the electrons of 12 semiconductors and 13% off for the holes of nine, which were mostly too light."}, "notes": ["A carrier's mass is the harmonic mean over directions.", "The distance to the next band is the least at one k-point, among the states within 0.1 eV of the edge.", "Coordinates of k are in the reciprocal axes of the conventional cell.", "The remaining notes are on the crystal's structure and ground state.", "r²SCAN puts Cu's and Ag's filled d levels too high, so such a compound's gap is typically 0.6 to 1.1 eV too narrow, and can close."], "structure": {"cell": {"a": 14.095, "b": 3.744, "c": 6.524, "beta": 101.1}, "sites": [["Ag", "4i", 0.0263, 0, 0.2338], ["Sc", "4i", 0.2538, 0, 0.2495], ["S", "4i", 0.1476, 0, 0.8785], ["S", "4i", 0.3521, 0, 0.6253]], "relaxed_in": "r²SCAN", "starting_structure": "a calculated one from the Alexandria database"}, "values": {"electron_mass_mₑ": 0.72, "electron_masses_by_direction_mₑ": {"at 23° from the normal to the ab plane": 0.53, "along b": 0.76, "along [10−1]": 1.0}, "electron_density_of_states_mass_mₑ": 1.6, "effective_density_of_conduction_states_at_300_K_per_cm3": 5e+19, "conduction_bottom_at": "zone-boundary point k = (0.5, 0.5, −0.5)", "distance_to_the_next_conduction_band_eV": 0.14, "hole_mass_mₑ": 0.41, "hole_masses_by_direction_mₑ": {"along b": 0.23, "at 12° from the normal to the bc plane": 0.55, "at 12° from c": 0.9}, "hole_density_of_states_mass_mₑ": 0.47, "effective_density_of_valence_states_at_300_K_per_cm3": 8e+18, "valence_top_at": "Γ", "distance_to_the_next_valence_band_eV": 0.49}, "ground_state": {"method": "r²SCAN", "program": "dft", "energy_above_hull_meV_per_atom": 0, "magnetic_order": "none"}, "run_times": {"this_property": ["r²SCAN single point with band energies (8 atoms, 72 k-points, bands at 104 k-points): 16 s on 4 vCPUs (AMD EPYC).", "r²SCAN single point with band energies, 4 runs (8 atoms, 72 k-points): from 8 s to 12 s (both of those: bands at 320 k-points) on 16 vCPUs (AMD EPYC), summing to 41 s.", "BoltzTraP2, band interpolation and Boltzmann transport (8 atoms, 3 bands, 613 irreducible k-points): 6 s on 4 vCPUs (AMD EPYC).", "Together these used 12 vCPU-minutes."]}}